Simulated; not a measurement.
{"formula": "HfNiPdZn", "space_group": "F-43m", "property": "plasma frequency and Fermi velocity", "method": {"name": "r²SCAN", "program": "The DFT code and BoltzTraP2 26.3.1", "known_error": "In our tests on 28 metals, its plasma frequencies missed the measured ones by 13% in the median and were mostly too high, most of all in the magnets Fe and FeSn, at 1.7 and 2.6 times the measured."}, "notes": ["BoltzTraP2 interpolated the bands from 120 irreducible k-points. The sums over the Fermi surface are at 300 K, without spin–orbit coupling. The plasma frequency is Drude's, unscreened. All electrons are taken to have one mean free path λ, which isn't calculated. Correlations that make electrons heavier are left out."], "values": {"plasma_frequency_eV": 5.5, "rms_fermi_velocity_1e5_m_per_s": 5.68, "resistivity_times_mean_free_path_1e-16_ohm_m2": 9.46}, "structure": {"cell": {"a": 6.198}, "sites": [["Hf", "4a", 0, 0, 0], ["Ni", "4c", 0.25, 0.25, 0.25], ["Pd", "4d", 0.75, 0.75, 0.75], ["Zn", "4b", 0.5, 0.5, 0.5]], "relaxed_in": "r²SCAN", "starting_structure": "a calculated one from the Open Quantum Materials Database"}, "ground_state": {"method": "r²SCAN", "program": "dft", "energy_above_hull_meV_per_atom": 60, "magnetic_order": "none"}, "notes_on_the_results": {"notes": ["On their own k-mesh, these sums have 0.53 states per eV and atom at the Fermi level."]}, "run_times": {"this_property": ["r²SCAN single point with band energies, 3 runs (4 atoms, 9×9×9 k-mesh): from 9 s (bands at 56 k-points) to 20 s (bands at 320 k-points) on 4 vCPUs (AMD EPYC), summing to 41 s.", "BoltzTraP2, band interpolation and Boltzmann transport, 2 runs (4 atoms, 4 bands): 8 s (120 irreducible k-points) and 9 s (56 irreducible k-points) on 4 vCPUs (AMD EPYC).", "Together these used 3.9 vCPU-minutes."]}}